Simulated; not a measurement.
{"formula": "ScTiV2O6", "space_group": "R3", "property": "Bader charges", "method": {"name": "r²SCAN+U (U = 1.4 eV on Ti and 1 eV on V), with Bader's analysis of the density", "program": "our DFT code", "known_error": "In our tests on over 100 crystals, our DFT code's and VASP's mean charges of an element differed by 0.01 e in the median, and by about 0.3 e at most, in perchlorates, where our DFT code's match a calculation with all the electrons."}, "notes": ["Sites are numbered by element in the order of the structure's list, and are given only where an element's atoms differ by 0.05 e or more.", "A Bader charge is not an oxidation state: in a salt it's usually smaller, and in an alloy it also counts how the atoms share the space.", "Our own script averages the atoms' charges, and gives any maximum of the density on a bond between two like atoms of a non-metal or metalloid to those atoms.", "The remaining notes are on the crystal's structure and ground state.", "In our tests on oxides, the gap in r²SCAN with a U missed measured ones by 0.5 eV on average, and was about as often too wide as too narrow.", "r²SCAN+U can choose the wrong magnetic order, or give one to a crystal that really has none."], "values": {"mean_charges_e": {"Sc": 2.07, "Ti": 2.33, "V": 1.79, "O": -1.33}, "charges_of_unlike_sites_e": {"V1": 1.91, "V2": 1.67}, "mean_basin_volumes_Å3": {"Sc": 8.4, "Ti": 7.1, "V": 8.6, "O": 12.3}}, "structure": {"cell": {"a": 5.14, "c": 13.99}, "sites": [["Sc", "3a", 0, 0, 0], ["Ti", "3a", 0, 0, 0.4984], ["V", "3a", 0, 0, 0.2965], ["V", "3a", 0, 0, 0.7957], ["O", "9b", 0.0171, 0.6743, 0.5601], ["O", "9b", 0.0422, 0.3753, 0.062]], "relaxed_in": "r²SCAN+U (U = 1.4 eV on Ti and 1 eV on V)", "starting_structure": "a calculated one from the Alexandria database"}, "ground_state": {"method": "r²SCAN+U", "program": "our DFT code", "energy_above_hull_meV_per_atom": 31, "magnetic_order": "antiferromagnetic"}, "run_times": {"this_property": ["Our DFT code, r²SCAN+U single point with Bader charges (20 atoms, 256 k-points, spin-polarised): 31 s on 16 vCPUs (AMD EPYC)."]}}